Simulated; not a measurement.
{"material": "GaAs/Zn₀.₆₈₇₅Mg₀.₃₁₂₅Se on GaAs(110)", "family": "junctions between semiconductors of different families", "design": {"substrate": "GaAs", "face": "110", "first": "GaAs", "second": "Zn0.6875Mg0.3125Se"}, "junction": "GaAs/Zn₀.₆₈₇₅Mg₀.₃₁₂₅Se on GaAs(110)", "substrate": "GaAs", "face": "110", "method": "VASP. Each layer is strained to the substrate's lattice and relaxed in r²SCAN+rVV10. Its band edges are HSE06's, plus the shift that spin–orbit coupling gives the valence edge in r²SCAN. A superlattice of the two, relaxed in r²SCAN, lines them up. An alloy's conduction edge is the centre of its lowest unfolded valley. Its valence edge comes from the centre of its cell's three top levels, split again by the standard three-band formula, with its parents' calculated splitting under this strain and the cell's own strength of spin–orbit coupling.", "check_against_measurements": {"summary": "Against 14 measured junctions between families, the barrier for holes missed by 0.38 eV on average and by up to 0.75. Ten have germanium or its tin alloy as one side, six of them from one laboratory, and all ten steps came out too large in size. Only two join a III–V to a II–VI, and both came out about 0.2 eV too small. The other two, with silicon and copper chloride, came out 0.6 eV too small, and silicon-rich layers were left out of these rules after that was seen. Ten were measured on (001), where the offset depends on the interface's make-up, and all were calculated on (110). Barriers for electrons missed by 0.34 on average, their changes were no better than predicting none, and the gaps weren't scored.", "properties": {"barrier for holes": {"bar": "missed, with values 0.38 eV off on average against a bar of 0.34, though its error in a change is 0.17 where predicting no change has 0.49", "least_change_taken_as_resolved": "0.65 eV"}}, "failed": {"barrier for electrons": "an error in a change of 0.34 eV, against a bar of 0.17 and 0.33 for predicting no change"}}, "limits": "The atoms are at rest and the interfaces abrupt. Each layer is taken as coherent and uniform, whether or not it could be grown so. This method's gaps are mostly too small, by up to about 0.3 eV in cubic III–V compounds, 0.5 in cubic II–VI ones and 0.9 in ZnO, so it can close a narrow gap that is really open. Real interfaces between families mix and dope each other, which is left out. Against the centre of the top levels in cells of 256 atoms, in r²SCAN without spin–orbit coupling, an alloy's valence edge was mostly within 0.04 eV, but up to 0.12 too low in alloys of very unlike anions, whose highest, partly localised level lay up to 0.18 above it. The small cell also mixes the valleys, so the conduction edge can lie 0.3 eV above the cell's lowest level, and is then uncertain by about 0.1.", "definition": "A barrier is the step in energy that a carrier meets in passing from the first layer into the second, as the mean of the superlattice's two interfaces. For electrons it is the second layer's conduction edge less the first's, and for holes the first layer's valence edge less the second's.", "barriers_eV": {"HSE06": {"electrons": 0.124, "holes": 1.163}, "HSE06 with spin–orbit coupling": {"electrons": 0.124, "holes": 1.168}}, "alignment_as_calculated": "of type I, with both carriers in the first layer, though its smaller barrier is near enough to zero for the method's error to change the type", "first_layer": {"material": "GaAs", "cell": "four atoms", "unstrained_a_by_Vegards_law_A": 5.651, "mean_strain_in_plane_percent": 0.0, "strain_along_growth_axis_percent": -0.0, "mean_tensile_stress_in_plane_GPa": -0.0, "mean_bond_lengths_A": {"Ga–As": 2.447}, "band_gap_eV": {"HSE06": 1.412, "HSE06 with spin–orbit coupling": 1.304}, "HSE06_valleys_above_conduction_edge_eV": {"Γ": [-0.0], "L": [0.35, 0.35, 0.35, 0.35], "Δ": [0.62, 0.62, 0.62], "X": [0.65, 0.65, 0.65]}, "r2SCAN_splitting_of_top_two_valence_bands_eV": 0.0, "structure_before_relaxing": {"cell_A": [[3.996, 0.0, 0.0], [0.0, 5.651, 0.0], [0.0, 0.0, 3.996]], "symbols": ["Ga", "As", "Ga", "As"], "positions_A": [[0.0, 0.0, 0.999], [0.0, 1.413, 2.997], [1.998, 2.826, 2.997], [1.998, 4.238, 0.999]]}, "structure_after_relaxing": {"cell_A": [[3.996, 0.0, 0.0], [0.0, 5.651, 0.0], [0.0, 0.0, 3.996]], "symbols": ["Ga", "As", "Ga", "As"], "positions_A": [[0.0, 0.0, 0.999], [0.0, 1.413, 2.997], [1.998, 2.826, 2.997], [1.998, 4.238, 0.999]]}}, "second_layer": {"material": "Zn0.6875Mg0.3125Se", "cell": "one special quasirandom structure of 32 atoms", "unstrained_a_by_Vegards_law_A": 5.737, "mean_strain_in_plane_percent": -1.5, "strain_along_growth_axis_percent": 1.29, "mean_tensile_stress_in_plane_GPa": -1.6, "mean_bond_lengths_A": {"Mg–Se": 2.529, "Zn–Se": 2.445}, "band_gap_eV": {"HSE06": 2.699, "HSE06 with spin–orbit coupling": 2.597}, "HSE06_valleys_above_conduction_edge_eV": {"Γ": [0.0], "X": [1.15, 1.15, 1.03], "L": [1.38, 1.38, 1.19, 1.18], "Δ": [1.29, 1.29, 1.18]}, "splitting_of_top_two_valence_bands_from_its_parents_under_this_strain_eV": 0.093, "small_cells_own_highest_level_above_the_valence_edge_eV": 0.001, "structure_before_relaxing": {"cell_A": [[7.992, 0.0, 0.0], [0.0, 11.302, 0.0], [0.0, 0.0, 8.187]], "symbols": ["Zn", "Se", "Zn", "Se", "Mg", "Se", "Zn", "Se", "Zn", "Se", "Zn", "Se", "Zn", "Se", "Mg", "Se", "Zn", "Se", "Zn", "Se", "Zn", "Se", "Zn", "Se", "Zn", "Se", "Mg", "Se", "Mg", "Se", "Mg", "Se"], "positions_A": [[0.0, 0.0, 1.023], [0.0, 1.413, 3.07], [1.998, 2.826, 3.07], [1.998, 4.238, 1.023], [0.0, 0.0, 5.117], [0.0, 1.413, 7.164], [1.998, 2.826, 7.164], [1.998, 4.238, 5.117], [0.0, 5.651, 1.023], [0.0, 7.064, 3.07], [1.998, 8.476, 3.07], [1.998, 9.889, 1.023], [0.0, 5.651, 5.117], [0.0, 7.064, 7.164], [1.998, 8.476, 7.164], [1.998, 9.889, 5.117], [3.996, 0.0, 1.023], [3.996, 1.413, 3.07], [5.994, 2.826, 3.07], [5.994, 4.238, 1.023], [3.996, 0.0, 5.117], [3.996, 1.413, 7.164], [5.994, 2.826, 7.164], [5.994, 4.238, 5.117], [3.996, 5.651, 1.023], [3.996, 7.064, 3.07], [5.994, 8.476, 3.07], [5.994, 9.889, 1.023], [3.996, 5.651, 5.117], [3.996, 7.064, 7.164], [5.994, 8.476, 7.164], [5.994, 9.889, 5.117]]}, "structure_after_relaxing": {"cell_A": [[7.992, 0.0, 0.0], [0.0, 11.302, 0.0], [0.0, 0.0, 8.218]], "symbols": ["Zn", "Se", "Zn", "Se", "Mg", "Se", "Zn", "Se", "Zn", "Se", "Zn", "Se", "Zn", "Se", "Mg", "Se", "Zn", "Se", "Zn", "Se", "Zn", "Se", "Zn", "Se", "Zn", "Se", "Mg", "Se", "Mg", "Se", "Mg", "Se"], "positions_A": [[0.02, 0.071, 1.051], [0.004, 1.476, 3.022], [2.008, 2.842, 3.06], [2.008, 4.203, 1.029], [0.001, 0.085, 5.135], [0.008, 1.455, 7.27], [2.009, 2.833, 7.218], [1.96, 4.131, 5.14], [0.015, 5.608, 1.033], [0.045, 6.981, 3.081], [1.983, 8.476, 3.052], [1.99, 9.939, 1.084], [0.021, 5.591, 5.124], [0.002, 6.939, 7.183], [1.997, 8.5, 7.193], [2.035, 9.882, 5.062], [3.978, 0.064, 1.048], [4.0, 1.438, 3.079], [5.995, 2.85, 3.059], [5.984, 4.223, 1.034], [3.97, 0.065, 5.115], [3.987, 1.406, 7.193], [5.985, 2.831, 7.222], [6.049, 4.145, 5.138], [3.981, 5.616, 1.049], [3.943, 7.033, 3.025], [5.996, 8.503, 3.051], [6.002, 10.002, 1.018], [3.995, 5.621, 5.135], [3.996, 6.984, 7.26], [5.996, 8.5, 7.195], [5.936, 9.938, 5.126]]}}, "superlattice_before_relaxing": {"cell_A": [[7.992, 0.0, 0.0], [0.0, 11.302, 0.0], [0.0, 0.0, 32.419]], "symbols": ["Ga", "As", "Ga", "As", "Ga", "As", "Ga", "As", "Ga", "As", "Ga", "As", "Ga", "As", "Ga", "As", "Ga", "As", "Ga", "As", "Ga", "As", "Ga", "As", "Ga", "As", "Ga", "As", "Ga", "As", "Ga", "As", "Ga", "As", "Ga", "As", "Ga", "As", "Ga", "As", "Ga", "As", "Ga", "As", "Ga", "As", "Ga", "As", "Ga", "As", "Ga", "As", "Ga", "As", "Ga", "As", "Ga", "As", "Ga", "As", "Ga", "As", "Ga", "As", "Zn", "Se", "Zn", "Se", "Mg", "Se", "Zn", "Se", "Zn", "Se", "Zn", "Se", "Zn", "Se", "Mg", "Se", "Zn", "Se", "Zn", "Se", "Zn", "Se", "Zn", "Se", "Zn", "Se", "Mg", "Se", "Mg", "Se", "Mg", "Se", "Zn", "Se", "Zn", "Se", "Mg", "Se", "Zn", "Se", "Zn", "Se", "Zn", "Se", "Zn", "Se", "Mg", "Se", "Zn", "Se", "Zn", "Se", "Zn", "Se", "Zn", "Se", "Zn", "Se", "Mg", "Se", "Mg", "Se", "Mg", "Se"], "positions_A": [[0.0, 0.0, 0.999], [0.0, 1.413, 2.997], [1.998, 2.826, 2.997], [1.998, 4.238, 0.999], [0.0, 0.0, 4.995], [0.0, 1.413, 6.993], [1.998, 2.826, 6.993], [1.998, 4.238, 4.995], [0.0, 0.0, 8.991], [0.0, 1.413, 10.989], [1.998, 2.826, 10.989], [1.998, 4.238, 8.991], [0.0, 0.0, 12.987], [0.0, 1.413, 14.984], [1.998, 2.826, 14.984], [1.998, 4.238, 12.987], [0.0, 5.651, 0.999], [0.0, 7.064, 2.997], [1.998, 8.476, 2.997], [1.998, 9.889, 0.999], [0.0, 5.651, 4.995], [0.0, 7.064, 6.993], [1.998, 8.476, 6.993], [1.998, 9.889, 4.995], [0.0, 5.651, 8.991], [0.0, 7.064, 10.989], [1.998, 8.476, 10.989], [1.998, 9.889, 8.991], [0.0, 5.651, 12.987], [0.0, 7.064, 14.984], [1.998, 8.476, 14.984], [1.998, 9.889, 12.987], [3.996, 0.0, 0.999], [3.996, 1.413, 2.997], [5.994, 2.826, 2.997], [5.994, 4.238, 0.999], [3.996, 0.0, 4.995], [3.996, 1.413, 6.993], [5.994, 2.826, 6.993], [5.994, 4.238, 4.995], [3.996, 0.0, 8.991], [3.996, 1.413, 10.989], [5.994, 2.826, 10.989], [5.994, 4.238, 8.991], [3.996, 0.0, 12.987], [3.996, 1.413, 14.984], [5.994, 2.826, 14.984], [5.994, 4.238, 12.987], [3.996, 5.651, 0.999], [3.996, 7.064, 2.997], [5.994, 8.476, 2.997], [5.994, 9.889, 0.999], [3.996, 5.651, 4.995], [3.996, 7.064, 6.993], [5.994, 8.476, 6.993], [5.994, 9.889, 4.995], [3.996, 5.651, 8.991], [3.996, 7.064, 10.989], [5.994, 8.476, 10.989], [5.994, 9.889, 8.991], [3.996, 5.651, 12.987], [3.996, 7.064, 14.984], [5.994, 8.476, 14.984], [5.994, 9.889, 12.987], [0.02, 0.071, 17.035], [0.004, 1.476, 19.005], [2.008, 2.842, 19.044], [2.008, 4.203, 17.012], [0.001, 0.085, 21.118], [0.008, 1.455, 23.254], [2.009, 2.833, 23.201], [1.96, 4.131, 21.123], [0.015, 5.608, 17.016], [0.045, 6.981, 19.065], [1.983, 8.476, 19.036], [1.99, 9.939, 17.068], [0.021, 5.591, 21.107], [0.002, 6.939, 23.167], [1.997, 8.5, 23.177], [2.035, 9.882, 21.045], [3.978, 0.064, 17.031], [4.0, 1.438, 19.063], [5.995, 2.85, 19.042], [5.984, 4.223, 17.018], [3.97, 0.065, 21.099], [3.987, 1.406, 23.176], [5.985, 2.831, 23.205], [6.049, 4.145, 21.121], [3.981, 5.616, 17.032], [3.943, 7.033, 19.008], [5.996, 8.503, 19.034], [6.002, 10.002, 17.001], [3.995, 5.621, 21.119], [3.996, 6.984, 23.244], [5.996, 8.5, 23.178], [5.936, 9.938, 21.11], [0.02, 0.071, 25.253], [0.004, 1.476, 27.223], [2.008, 2.842, 27.261], [2.008, 4.203, 25.23], [0.001, 0.085, 29.336], [0.008, 1.455, 31.471], [2.009, 2.833, 31.419], [1.96, 4.131, 29.341], [0.015, 5.608, 25.234], [0.045, 6.981, 27.283], [1.983, 8.476, 27.253], [1.99, 9.939, 25.285], [0.021, 5.591, 29.325], [0.002, 6.939, 31.384], [1.997, 8.5, 31.395], [2.035, 9.882, 29.263], [3.978, 0.064, 25.249], [4.0, 1.438, 27.281], [5.995, 2.85, 27.26], [5.984, 4.223, 25.235], [3.97, 0.065, 29.317], [3.987, 1.406, 31.394], [5.985, 2.831, 31.423], [6.049, 4.145, 29.339], [3.981, 5.616, 25.25], [3.943, 7.033, 27.226], [5.996, 8.503, 27.252], [6.002, 10.002, 25.219], [3.995, 5.621, 29.337], [3.996, 6.984, 31.461], [5.996, 8.5, 31.396], [5.936, 9.938, 29.327]]}, "superlattice_after_relaxing": {"cell_A": [[7.992, 0.0, 0.0], [0.0, 11.302, 0.0], [0.0, 0.0, 32.419]], "symbols": ["Ga", "As", "Ga", "As", "Ga", "As", "Ga", "As", "Ga", "As", "Ga", "As", "Ga", "As", "Ga", "As", "Ga", "As", "Ga", "As", "Ga", "As", "Ga", "As", "Ga", "As", "Ga", "As", "Ga", "As", "Ga", "As", "Ga", "As", "Ga", "As", "Ga", "As", "Ga", "As", "Ga", "As", "Ga", "As", "Ga", "As", "Ga", "As", "Ga", "As", "Ga", "As", "Ga", "As", "Ga", "As", "Ga", "As", "Ga", "As", "Ga", "As", "Ga", "As", "Zn", "Se", "Zn", "Se", "Mg", "Se", "Zn", "Se", "Zn", "Se", "Zn", "Se", "Zn", "Se", "Mg", "Se", "Zn", "Se", "Zn", "Se", "Zn", "Se", "Zn", "Se", "Zn", "Se", "Mg", "Se", "Mg", "Se", "Mg", "Se", "Zn", "Se", "Zn", "Se", "Mg", "Se", "Zn", "Se", "Zn", "Se", "Zn", "Se", "Zn", "Se", "Mg", "Se", "Zn", "Se", "Zn", "Se", "Zn", "Se", "Zn", "Se", "Zn", "Se", "Mg", "Se", "Mg", "Se", "Mg", "Se"], "positions_A": [[-0.0, 0.035, 1.141], [0.0, 1.523, 3.055], [1.998, 2.922, 3.028], [2.003, 4.255, 0.991], [-0.0, 0.079, 5.028], [-0.0, 1.5, 7.015], [1.998, 2.912, 7.013], [1.999, 4.334, 5.021], [0.0, 0.087, 9.009], [-0.0, 1.499, 11.001], [1.998, 2.911, 11.012], [1.998, 4.322, 9.013], [-0.001, 0.096, 12.999], [0.004, 1.467, 15.006], [1.999, 2.844, 14.933], [1.999, 4.338, 13.007], [-0.002, 5.623, 1.06], [-0.002, 7.153, 2.979], [1.996, 8.58, 3.003], [1.991, 9.965, 1.004], [-0.001, 5.744, 4.995], [-0.001, 7.148, 7.005], [1.997, 8.561, 7.021], [1.996, 9.965, 5.021], [-0.0, 5.734, 9.006], [-0.001, 7.145, 11.008], [1.997, 8.56, 11.014], [1.997, 9.975, 9.018], [-0.002, 5.747, 13.021], [-0.002, 7.103, 15.051], [1.995, 8.486, 14.945], [1.996, 9.98, 13.014], [3.994, 0.027, 1.089], [3.994, 1.516, 3.019], [5.992, 2.92, 3.024], [5.986, 4.25, 0.984], [3.995, 0.078, 5.006], [3.995, 1.496, 7.005], [5.993, 2.911, 7.013], [5.992, 4.333, 5.019], [3.995, 0.087, 9.009], [3.995, 1.495, 11.011], [5.993, 2.91, 11.016], [5.992, 4.322, 9.015], [3.995, 0.093, 13.019], [3.99, 1.459, 15.04], [5.991, 2.839, 14.951], [5.991, 4.331, 13.016], [3.996, 5.629, 1.116], [3.996, 7.161, 3.014], [5.994, 8.581, 3.012], [5.999, 9.968, 1.021], [3.995, 5.746, 5.015], [3.996, 7.152, 7.015], [5.994, 8.561, 7.02], [5.994, 9.967, 5.026], [3.995, 5.734, 9.007], [3.996, 7.149, 10.999], [5.994, 8.56, 11.003], [5.994, 9.977, 9.012], [3.997, 5.749, 13.003], [3.997, 7.11, 15.02], [5.995, 8.492, 14.922], [5.995, 9.981, 12.995], [0.019, 0.02, 16.923], [0.003, 1.371, 18.96], [2.005, 2.749, 19.018], [2.002, 4.191, 17.019], [0.009, 0.008, 21.088], [0.006, 1.371, 23.226], [2.005, 2.754, 23.18], [1.959, 4.042, 21.099], [0.013, 5.652, 16.989], [0.045, 6.915, 19.104], [1.988, 8.388, 19.023], [1.993, 9.843, 17.031], [0.02, 5.501, 21.112], [0.003, 6.858, 23.159], [1.996, 8.41, 23.156], [2.039, 9.805, 21.029], [3.975, 0.022, 16.979], [4.0, 1.342, 19.061], [5.997, 2.755, 19.021], [5.99, 4.21, 17.031], [3.976, -0.016, 21.102], [3.988, 1.332, 23.167], [5.987, 2.754, 23.182], [6.046, 4.06, 21.097], [3.983, 5.652, 16.937], [3.946, 6.951, 19.008], [5.994, 8.413, 19.016], [5.996, 9.902, 16.954], [3.992, 5.529, 21.1], [3.999, 6.903, 23.216], [6.002, 8.413, 23.16], [5.946, 9.857, 21.087], [0.017, -0.013, 25.224], [0.004, 1.381, 27.206], [2.008, 2.751, 27.232], [2.009, 4.123, 25.209], [0.009, 0.009, 29.333], [0.0, 1.394, 31.48], [2.006, 2.823, 31.466], [1.958, 4.028, 29.313], [0.016, 5.528, 25.217], [0.047, 6.905, 27.262], [1.988, 8.399, 27.222], [1.991, 9.855, 25.251], [0.02, 5.48, 29.275], [0.002, 6.872, 31.32], [1.992, 8.447, 31.365], [2.037, 9.805, 29.226], [3.98, -0.019, 25.226], [4.0, 1.347, 27.264], [5.996, 2.757, 27.228], [5.986, 4.143, 25.212], [3.976, -0.022, 29.31], [3.99, 1.354, 31.373], [5.982, 2.824, 31.448], [6.044, 4.052, 29.3], [3.984, 5.54, 25.224], [3.947, 6.951, 27.21], [5.999, 8.421, 27.229], [6.001, 9.913, 25.195], [3.988, 5.513, 29.3], [3.996, 6.914, 31.423], [6.002, 8.445, 31.395], [5.947, 9.856, 29.305]]}, "run_times": ["r²SCAN+rVV10 relaxation of a strained layer in VASP, 2 runs (4 to 32 atoms): 31 to 2,744 s each on 16 vCPUs (AMD EPYC).", "r²SCAN and HSE06 levels of a strained layer in VASP, 2 runs (4 to 32 atoms): 118 to 1,960 s each on 16 vCPUs (AMD EPYC, Intel Xeon).", "r²SCAN levels of a strained layer, without and with spin–orbit coupling, in VASP, 2 runs (4 to 32 atoms): 30 to 655 s each on 16 vCPUs (AMD EPYC, Intel Xeon).", "r²SCAN relaxation of the superlattice in VASP, 2 runs (128 atoms): 1,621 to 6,052 s each on 60 vCPUs (AMD EPYC)."]}